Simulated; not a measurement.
{"formula": "NdFe2Si2", "space_group": "I4/mmm", "property": "Bader charges", "method": {"name": "r²SCAN, with Bader's analysis of the density", "program": "our DFT code", "known_error": "In our tests on ten compounds of lanthanides with 4f in the core, our DFT code's charge on the lanthanide was 0.03 to 0.08 e higher than VASP's, and no other element's differed by more."}, "notes": ["A Bader charge is not an oxidation state: in a salt it's usually smaller, and in an alloy it also counts how the atoms share the space.", "Our own script averages the atoms' charges, and gives any maximum of the density on a bond between two like atoms of a non-metal or metalloid to those atoms.", "Electrons between the atoms, as in an electride, count as an atom's unless the density has a maximum there.", "The remaining notes are on the crystal's structure and ground state.", "Nd is calculated as trivalent, with its 4f electrons held in the core, so their moment and levels are left out. Its PAW file is pslibrary's, regenerated with an added f projector that was set by agreement with VASP.", "r²SCAN can give a metal moments that are too large, or that the real one lacks, and can choose the wrong order."], "structure": {"cell": {"a": 3.958, "c": 10.526}, "sites": [["Nd", "2a", 0, 0, 0], ["Fe", "4d", 0, 0.5, 0.25], ["Si", "4e", 0, 0, 0.3821]], "relaxed_in": "r²SCAN", "starting_structure": "a calculated one from the Materials Project"}, "values": {"mean_charges_e": {"Nd": 1.49, "Fe": 0.08, "Si": -0.82}, "mean_basin_volumes_Å3": {"Nd": 18.4, "Fe": 13.6, "Si": 18.4}}, "ground_state": {"method": "r²SCAN", "program": "our DFT code", "energy_above_hull_meV_per_atom": 0, "magnetic_order_without_4f_moments": "ferromagnetic"}, "run_times": {"this_property": ["Our DFT code, r²SCAN single point with Bader charges (5 atoms, 1,125 k-points, spin-polarised): 28 s on 4 vCPUs (AMD EPYC)."]}}